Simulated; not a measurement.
{"formula": "SnGeP2", "space_group": "Ima2", "property": "Mössbauer parameters", "of": {"nucleus": "119Sn"}, "method": {"name": "r²SCAN", "program": "dft", "known_error": "In our tests its isomer shifts missed 27 measured ones by 0.12 mm/s on average, and its splittings were typically a quarter off, and too large for tin(II)."}, "notes": ["The parameters are for atoms at rest. Velocities are for the γ ray of 23.87 keV. The splitting has the sign of eQVzz, for the excited level's tabulated quadrupole moment Q of −132 mb (Stone, IAEA, INDC(NDS)-0833, 2021).", "The isomer shift is against CaSnO₃ or SnO₂, from the density at the nucleus by a straight line that is fitted to the measured shifts of 27 sites. How well it ranks similar crystals hasn't been tested.", "Spin–orbit coupling is left out, which can move the gradients at and beside Sn. In our tests it moved some heavy elements' by next to nothing, and Bi's in Bi₂Se₃ by over half."], "structure": {"cell": {"a": 5.239, "b": 10.41, "c": 5.922}, "sites": [["Sn", "4b", 0.25, 0.1254, 0], ["Ge", "4b", 0.25, 0.6237, 0.0002], ["P", "4b", 0.25, 0.1182, 0.4361], ["P", "4b", 0.25, 0.6314, 0.4061]], "relaxed_in": "r²SCAN", "starting_structure": "a calculated one from the Alexandria database"}, "values": {"sites": {"Sn": {"isomer_shift_mm_per_s": 2.22, "quadrupole_splitting_mm_per_s": 0.27, "Vzz_1e21_V_per_m2": -3.22, "asymmetry": 0.19, "Vzz_axis": "towards a neighbouring P"}}}, "ground_state": {"method": "r²SCAN", "program": "dft", "energy_above_hull_meV_per_atom": 99, "magnetic_order": "none"}, "notes_on_the_results": {"notes": ["By Löwdin's projections, Sn's valence shell holds 1.46 s and 2.15 p electrons, of which the p orbital along the axis of Vzz holds 0.74 electrons, and the two across it 0.71 each on average. These counts move charge from anions to cations, so they compare only between sites with like neighbours, and to about 0.03 electron. In our tests an imbalance of under 0.2 electron followed the gradient poorly. In a few test crystals an s electron was worth about +3.6 mm/s of shift, and a p electron −0.4.", "The remaining notes are on the crystal's structure and ground state.", "The crystal's relaxation began in space group Pna2_1 with 16 atoms in the primitive cell, and ended within 0.03 Å of the higher symmetry of space group Ima2."]}, "run_times": {"this_property": ["r²SCAN single point with electric field gradients, 2 runs (8 atoms): 17 s (1,152 k-points) and 23 s (2,560 k-points) on 16 vCPUs (Intel Xeon).", "r²SCAN single point (8 atoms, 600 k-points): 60 s on 4 vCPUs (Intel Xeon).", "Together these used 15 vCPU-minutes."]}}